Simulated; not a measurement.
{"formula": "LiCePO", "space_group": "P4/nmm", "property": "effective masses", "method": {"name": "r²SCAN without spin–orbit coupling or phonons, as the bare bands' conductivity masses, averaged over each edge's carriers at 300 K", "program": "The DFT code and BoltzTraP2 26.3.1"}, "notes": ["A carrier's mass is the harmonic mean over directions.", "The distance to the next band is the least at one k-point, among the states within 0.1 eV of the edge.", "Coordinates of k are in the reciprocal axes of the conventional cell."], "caution": "Some of these results are doubtful; see the notes after them.", "structure": {"origin_choice": 2, "cell": {"a": 3.855, "c": 8.682}, "sites": [["Li", "2a", 0.75, 0.25, 0], ["Ce", "2c", 0.25, 0.25, 0.352], ["P", "2c", 0.25, 0.25, 0.8141], ["O", "2b", 0.75, 0.25, 0.5]], "relaxed_in": "r²SCAN", "starting_structure": "a calculated one, made by putting other elements into a structure from the Materials Project or the Crystallography Open Database and relaxing it with the learned potential PET-OMat"}, "values": {"electron_mass_mₑ": 17, "electron_masses_by_direction_mₑ": {"in the ab plane": 16, "along c": 20}, "electron_density_of_states_mass_mₑ": 35, "effective_density_of_conduction_states_at_300_K_per_cm3": 5.3e+21, "conduction_bottom_at": "near k = (0.35, 0, 0.5)", "distance_to_the_next_conduction_band_eV": 0.0, "hole_mass_mₑ": 0.52, "hole_masses_by_direction_mₑ": {"in the ab plane": 0.42, "along c": 0.96}, "hole_density_of_states_mass_mₑ": 0.91, "effective_density_of_valence_states_at_300_K_per_cm3": 2.2e+19, "valence_top_at": "Γ", "distance_to_the_next_valence_band_eV": 0.0}, "ground_state": {"method": "r²SCAN", "program": "dft", "energy_above_hull_meV_per_atom": 38, "magnetic_order": "none"}, "notes_on_the_results": {"notes": ["The conduction band comes within 0.02 eV of its bottom at Γ too.", "Two bands meet at the valence top, to within 5 meV.", "The conduction band may be cerium's 4f, which r²SCAN misplaces.", "The remaining notes are on the crystal's structure and ground state.", "In r²SCAN, a gap as narrow as this crystal's is often half the real one, or less."], "on_the_method": {"known_error": "We have no test on bands as narrow as its electrons', whose masses depend strongly on the functional, and whose real carriers often hop as small polarons."}}, "run_times": {"this_property": ["r²SCAN single point with band energies, 4 runs (8 atoms, 192 k-points): from 9 s (bands at 1 k-point) to 18 s (bands at 162 k-points) on 4 vCPUs (Intel Xeon), summing to 59 s.", "r²SCAN single point with band energies, 3 runs (8 atoms, 192 k-points): from 4 s to 10 s (both of those: bands at 320 k-points) on 16 vCPUs, summing to 19 s.", "BoltzTraP2, band interpolation and Boltzmann transport (8 atoms, 14 bands, 602 irreducible k-points): 37 s on 4 vCPUs (AMD EPYC).", "Together these used 11 vCPU-minutes."]}}